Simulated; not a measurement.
{"material": "amorphous SiO₂/largely crystalline HfO₂ with an oxide layer of 50% Ce and 50% W", "family": "dipole layers between amorphous silica and largely crystalline hafnia", "design": {"dopant": "Ce", "codopant": "W", "share": 50}, "added_cations_1e14_per_cm2": {"Ce": 3.63, "W": 3.63}, "method": "Learned potentials made this structure. NEP89 quenched the two films, and PET-MAD relaxed them, and then, with every mass set to 25 u, melted the middle of the stack at 5000 K, held it at 3200 K for 4.5 ps, cooled it to 1400 K in 9 ps and then to 100 K, and relaxed it. r²SCAN at 500 eV (PAW, Γ point, dipole correction) then relaxed it for up to 12 steps, towards 0.12 eV/Å. Atoms tagged 0 stayed where the potentials put them, and those tagged 2 moved as one body. The undoped stacks' and crystalline oxides' values were calculated beforehand in the DFT code, with the same PAW files. A threshold shift is the vacuum step of a blank, which is the same stack with a layer of HfO₂, less this stack's.", "check_against_measurements": "This method missed its check: for six elements, differences between mean shifts were 0.32 V off, where 0.25 was allowed and predicting no change gives 0.44. That supports a large change's direction, and not its size. The other quantities are unchecked. No measured shift was compared for Ce. No measured shift was compared for W.", "limits": "There is no silicon channel, gate metal or fixed charge, and the layer was put at the interface by hand. The potentials have no explicit long-range electrostatics. PET-MAD's energies favour large dipoles more than r²SCAN's do, so it probably exaggerates differences between layers. The slab's free faces can set its gap. The melt's height is fixed by an assumed volume for each oxide, which the added thickness mostly repeats.", "note": "This is one small glass. Its step scatters from glass to glass by 0.6 to 1.2 V, depending on the layer, so only the mean of many is a prediction. A state's shares are as the DFT code divides it among the atoms, and another division would give other shares.", "zero_of_the_shifts": "The blank only adds HfO₂ to HfO₂, which should shift nothing, yet its vacuum step lies 0.26 ± 0.05 V from that of the stack with no layer, for an unknown cause. So the zero of these shifts is unsure by about that much, and those from the blank were mostly more negative than the measured ones.", "threshold_shift_of_all_cells_V": {"mean": -0.465, "standard_error": 0.059, "cells": 124, "mean_from_the_stack_with_no_layer": -0.196}, "r2SCAN": {"vacuum_step_hafnia_less_silica_eV": -1.143, "slab_gap_eV": 0.992, "highest_filled_state_shares": {"O": 0.96, "Si": 0.0, "Hf": 0.04, "Ce": 0.0, "W": 0.0}, "lowest_empty_state_shares": {"O": 0.04, "Si": 0.0, "Hf": 0.0, "Ce": 0.95, "W": 0.01}, "threshold_shift_V": -0.785, "largest_force_left_eV_per_angstrom": 0.104, "dopants": {"Ce": {"effective_coordination_number": 5.87, "oxygen_bond_angstrom": 2.301, "share_of_its_oxygens_on_Si": 0.24, "share_of_its_oxygens_on_Hf": 0.64}, "W": {"effective_coordination_number": 4.87, "oxygen_bond_angstrom": 1.854, "share_of_its_oxygens_on_Si": 0.1, "share_of_its_oxygens_on_Hf": 0.6}}, "Si_O_Si_bridges": 44, "oxygens_on_one_Si": 8, "O_O_bonds": 0}, "structure_from_the_learned_potentials": {"cell_angstrom": [10.5, 10.5, 30.0], "elements": "O O O O Si O O Si Si Si O O Si O O O O Si Si O O O O O Si Si O Si O O O O O Si Si Si O Si Si Si Si O O O O O O Si O O O O O O O O O O Si Si Si O O Si O O Si O O O Si O O O O O Hf O O Hf O O O O Hf O O O O O O O Hf O Hf O Hf O O Hf O O Hf Hf Hf Hf O Hf Hf O O Hf O O Hf O O O O O O Hf Hf O Hf O O O O O Hf Hf Hf O O Hf O Hf O O Hf O O O O O O O O O O Ce O W O O O W O O Ce W O Ce O O O W O Ce O O", "tags": "1011010000011000100100010110010101111111100011011001010111101110100100012111122221221221111122111222111211122112121221212111211212122222122112221111111111111111111111111111", "positions_angstrom": [[3.075, 7.14, 9.601], [8.428, 9.501, 7.376], [1.548, 2.475, 9.295], [1.301, 5.378, 13.401], [6.46, 1.243, 5.9], [7.631, 1.993, 13.538], [7.334, 5.438, 5.617], [0.918, 10.482, 6.414], [5.293, 10.36, 8.145], [8.407, 6.592, 6.075], [3.147, 2.494, 5.983], [0.564, 7.943, 9.82], [6.85, 8.049, 11.131], [2.041, 4.934, 5.953], [6.105, 4.55, 7.867], [6.341, 0.931, 7.492], [5.146, 0.105, 9.751], [0.314, 2.493, 8.227], [7.405, 8.448, 8.072], [1.746, 10.314, 9.918], [0.814, 1.424, 7.137], [8.409, 8.034, 5.245], [5.873, 8.886, 7.683], [4.865, 5.259, 10.053], [0.693, 5.272, 6.821], [4.757, 1.472, 10.554], [5.684, 1.821, 11.823], [3.574, 0.929, 6.028], [9.287, 2.164, 8.62], [5.019, 2.664, 9.514], [3.861, 0.274, 7.504], [3.194, 1.444, 11.138], [2.281, 0.068, 5.516], [0.578, 9.433, 9.209], [7.313, 9.38, 13.762], [10.393, 5.042, 14.125], [3.454, 6.217, 12.044], [1.521, 6.653, 9.545], [9.355, 1.231, 10.045], [7.686, 5.326, 12.58], [1.682, 1.337, 10.454], [7.872, 6.982, 7.567], [10.147, 10.115, 5.466], [5.003, 0.852, 5.23], [6.766, 5.281, 13.913], [0.897, 10.082, 15.329], [0.218, 3.897, 7.486], [7.229, 2.356, 12.024], [1.457, 1.46, 13.345], [9.927, 5.966, 6.05], [1.153, 6.205, 8.049], [5.262, 7.782, 10.918], [7.592, 0.254, 5.24], [0.146, 1.55, 11.058], [3.555, 4.084, 7.994], [0.068, 7.785, 13.937], [6.659, 10.31, 14.956], [7.472, 6.643, 11.649], [2.199, 5.181, 12.094], [6.264, 4.364, 6.235], [4.2, 6.617, 10.654], [9.684, 10.209, 9.572], [10.311, 5.774, 15.545], [4.898, 4.13, 8.907], [10.274, 3.426, 14.404], [6.743, 2.852, 5.785], [3.355, 4.049, 6.368], [1.363, 5.488, 10.695], [0.94, 9.397, 7.618], [4.732, 4.597, 5.68], [8.635, 9.6, 5.767], [7.484, 8.452, 9.691], [4.502, 9.571, 22.955], [8.372, 2.114, 18.79], [9.235, 0.006, 16.591], [5.738, 9.996, 20.007], [0.529, 6.06, 17.414], [7.271, 0.825, 24.714], [1.973, 9.57, 22.748], [0.731, 2.572, 24.337], [7.271, 7.828, 24.726], [9.59, 6.49, 18.674], [7.271, 4.32, 24.721], [4.828, 4.326, 24.763], [7.299, 9.751, 16.997], [4.828, 7.82, 24.766], [4.506, 2.574, 22.95], [8.479, 7.814, 21.104], [8.35, 9.808, 18.834], [6.093, 8.177, 17.438], [3.156, 4.25, 21.17], [4.878, 5.869, 16.898], [5.976, 2.572, 24.343], [9.75, 9.571, 22.958], [4.228, 7.459, 18.023], [0.893, 9.793, 18.851], [7.474, 2.813, 20.578], [4.829, 0.824, 24.766], [7.222, 6.08, 22.765], [5.975, 9.571, 24.346], [1.782, 4.363, 17.236], [3.043, 0.772, 17.088], [9.952, 0.642, 18.545], [0.726, 6.072, 24.339], [1.585, 2.875, 20.711], [2.047, 9.301, 20.548], [0.172, 1.648, 20.125], [3.388, 7.822, 23.234], [5.97, 6.073, 24.346], [0.787, 4.761, 20.337], [0.627, 1.822, 17.231], [8.635, 7.824, 23.248], [8.263, 2.293, 16.094], [7.221, 9.573, 22.761], [5.268, 4.401, 18.329], [4.505, 6.074, 22.946], [10.083, 4.326, 24.768], [8.628, 4.369, 21.139], [2.024, 7.825, 24.712], [8.182, 0.899, 21.121], [9.751, 6.076, 22.953], [2.507, 6.053, 20.491], [7.502, 9.571, 20.64], [2.959, 0.662, 20.967], [3.391, 4.323, 23.231], [9.707, 4.27, 17.482], [6.711, 4.186, 16.584], [1.978, 2.574, 22.748], [3.33, 7.85, 21.111], [2.024, 4.319, 24.706], [2.076, 9.505, 17.06], [3.393, 0.822, 23.232], [8.639, 4.324, 23.246], [10.084, 0.824, 24.766], [9.754, 2.576, 22.954], [0.73, 9.57, 24.338], [4.448, 5.859, 19.435], [8.641, 0.823, 23.243], [2.024, 0.82, 24.702], [3.349, 9.26, 18.853], [9.729, 6.238, 20.566], [1.975, 6.078, 22.753], [10.082, 7.82, 24.77], [7.226, 2.578, 22.759], [7.231, 4.323, 18.955], [4.275, 3.005, 17.25], [8.438, 8.074, 16.02], [9.223, 5.385, 13.07], [0.562, 8.019, 16.731], [4.586, 3.317, 14.312], [8.037, 1.506, 10.886], [10.006, 1.445, 14.733], [0.817, 7.499, 20.748], [2.316, 2.668, 17.145], [7.397, 3.951, 11.726], [7.076, 9.333, 12.138], [3.347, 8.214, 16.428], [10.052, 8.708, 15.259], [5.583, 2.706, 19.849], [6.068, 0.816, 17.306], [4.478, 0.893, 19.029], [3.04, 2.289, 13.577], [2.201, 6.677, 18.518], [6.605, 6.496, 15.635], [2.797, 3.669, 12.24], [6.677, 7.935, 14.155], [2.602, 2.538, 19.032], [8.198, 3.447, 17.486], [4.107, 0.91, 13.871], [5.895, 2.015, 15.184], [2.364, 2.71, 15.276], [8.917, 9.793, 13.97]]}, "structure_after_r2SCAN": {"cell_angstrom": [10.5, 10.5, 30.0], "elements": "O O O O Si O O Si Si Si O O Si O O O O Si Si O O O O O Si Si O Si O O O O O Si Si Si O Si Si Si Si O O O O O O Si O O O O O O O O O O Si Si Si O O Si O O Si O O O Si O O O O O Hf O O Hf O O O O Hf O O O O O O O Hf O Hf O Hf O O Hf O O Hf Hf Hf Hf O Hf Hf O O Hf O O Hf O O O O O O Hf Hf O Hf O O O O O Hf Hf Hf O O Hf O Hf O O Hf O O O O O O O O O O Ce O W O O O W O O Ce W O Ce O O O W O Ce O O", "tags": "1011010000011000100100010110010101111111100011011001010111101110100100012111122221221221111122111222111211122112121221212111211212122222122112221111111111111111111111111111", "positions_angstrom": [[3.027, 7.124, 9.607], [8.428, 9.501, 7.376], [1.536, 2.476, 9.308], [1.26, 5.402, 13.422], [6.46, 1.243, 5.9], [7.654, 1.982, 13.439], [7.334, 5.438, 5.617], [0.918, 10.482, 6.414], [5.293, 10.36, 8.145], [8.407, 6.592, 6.075], [3.147, 2.494, 5.983], [0.522, 7.951, 9.816], [6.78, 8.031, 11.078], [2.041, 4.934, 5.953], [6.105, 4.55, 7.867], [6.341, 0.931, 7.492], [5.126, 0.098, 9.751], [0.314, 2.493, 8.227], [7.405, 8.448, 8.072], [1.718, 10.318, 9.93], [0.814, 1.424, 7.137], [8.409, 8.034, 5.245], [5.873, 8.886, 7.683], [4.842, 5.249, 10.056], [0.693, 5.272, 6.821], [4.73, 1.46, 10.545], [5.65, 1.788, 11.83], [3.574, 0.929, 6.028], [9.287, 2.164, 8.62], [5.012, 2.663, 9.526], [3.861, 0.274, 7.504], [3.169, 1.438, 11.151], [2.281, 0.068, 5.516], [0.562, 9.436, 9.202], [7.148, 9.37, 13.657], [10.298, 5.031, 14.015], [3.411, 6.183, 12.043], [1.472, 6.66, 9.547], [9.323, 1.215, 10.008], [7.67, 5.288, 12.467], [1.638, 1.337, 10.463], [7.872, 6.982, 7.567], [10.147, 10.115, 5.466], [5.003, 0.852, 5.23], [6.838, 5.234, 13.857], [0.686, 10.054, 15.158], [0.218, 3.897, 7.486], [7.195, 2.337, 11.938], [1.34, 1.397, 13.23], [9.927, 5.966, 6.05], [1.153, 6.205, 8.049], [5.201, 7.768, 10.87], [7.592, 0.254, 5.24], [0.089, 1.549, 11.036], [3.555, 4.084, 7.994], [-0.144, 7.749, 13.771], [6.516, 10.324, 14.829], [7.412, 6.633, 11.599], [2.12, 5.192, 12.084], [6.264, 4.364, 6.235], [4.146, 6.59, 10.649], [9.661, 10.198, 9.548], [10.027, 5.779, 15.409], [4.898, 4.13, 8.907], [10.196, 3.416, 14.316], [6.743, 2.852, 5.785], [3.355, 4.049, 6.368], [1.278, 5.519, 10.705], [0.94, 9.397, 7.618], [4.732, 4.597, 5.68], [8.635, 9.6, 5.767], [7.477, 8.441, 9.679], [4.256, 9.577, 22.781], [8.168, 2.117, 18.657], [9.044, 0.007, 16.423], [5.521, 9.933, 19.799], [0.315, 6.053, 17.281], [7.025, 0.83, 24.54], [1.728, 9.575, 22.574], [0.485, 2.577, 24.163], [7.025, 7.833, 24.552], [9.368, 6.538, 18.508], [7.025, 4.326, 24.547], [4.582, 4.331, 24.589], [7.125, 9.751, 16.883], [4.582, 7.825, 24.592], [4.261, 2.579, 22.776], [8.247, 7.818, 20.927], [8.161, 9.83, 18.686], [5.905, 8.186, 17.285], [2.924, 4.251, 20.989], [4.734, 5.884, 16.752], [5.73, 2.578, 24.169], [9.504, 9.576, 22.784], [4.038, 7.462, 17.86], [0.687, 9.788, 18.666], [7.242, 2.814, 20.438], [4.583, 0.83, 24.592], [6.976, 6.086, 22.591], [5.729, 9.577, 24.172], [1.571, 4.368, 17.011], [2.858, 0.773, 16.925], [9.77, 0.65, 18.39], [0.48, 6.078, 24.165], [1.35, 2.9, 20.538], [1.82, 9.293, 20.378], [-0.03, 1.618, 19.984], [3.142, 7.827, 23.06], [5.725, 6.078, 24.172], [0.56, 4.774, 20.122], [0.427, 1.818, 17.064], [8.389, 7.829, 23.074], [8.098, 2.318, 15.97], [6.975, 9.579, 22.587], [5.056, 4.391, 18.192], [4.259, 6.079, 22.772], [9.838, 4.331, 24.594], [8.419, 4.356, 20.968], [1.778, 7.831, 24.538], [7.939, 0.902, 20.952], [9.505, 6.081, 22.779], [2.286, 6.061, 20.324], [7.272, 9.569, 20.481], [2.76, 0.655, 20.778], [3.145, 4.329, 23.057], [9.504, 4.287, 17.395], [6.474, 4.127, 16.472], [1.732, 2.58, 22.574], [3.108, 7.858, 20.933], [1.779, 4.324, 24.532], [1.89, 9.506, 16.895], [3.147, 0.828, 23.058], [8.393, 4.33, 23.072], [9.838, 0.829, 24.592], [9.508, 2.581, 22.78], [0.484, 9.575, 24.164], [4.221, 5.858, 19.264], [8.396, 0.829, 23.069], [1.778, 0.825, 24.528], [3.13, 9.256, 18.679], [9.498, 6.251, 20.398], [1.729, 6.084, 22.579], [9.836, 7.826, 24.596], [6.981, 2.583, 22.586], [7.029, 4.362, 18.809], [4.062, 3.006, 17.112], [8.245, 8.09, 15.887], [9.239, 5.298, 12.828], [0.398, 7.993, 16.566], [4.456, 3.284, 14.157], [7.974, 1.47, 10.805], [9.741, 1.433, 14.565], [0.591, 7.511, 20.575], [2.114, 2.675, 16.976], [7.315, 3.927, 11.616], [6.952, 9.347, 12.043], [3.158, 8.212, 16.268], [9.885, 8.67, 15.115], [5.368, 2.701, 19.663], [5.89, 0.829, 17.15], [4.243, 0.884, 18.874], [2.909, 2.219, 13.43], [1.989, 6.672, 18.349], [6.484, 6.479, 15.527], [2.633, 3.65, 12.15], [6.488, 7.933, 14.038], [2.368, 2.536, 18.863], [7.998, 3.451, 17.375], [3.99, 0.857, 13.802], [5.714, 1.988, 15.08], [2.24, 2.683, 15.114], [8.757, 9.769, 13.844]]}, "run_times": ["melt and quench of 2 cells with the learned potential PET-MAD, 64 runs (172 atoms): 3,196 to 5,453 s each on 4 vCPUs (AMD EPYC).", "r²SCAN relaxation, 128 runs (172 atoms): 432 to 8,788 s each on 16 vCPUs (AMD EPYC, Intel Xeon).", "HSE06 single point, 4 runs (172 atoms): 599 to 1,943 s each on 16 vCPUs (AMD EPYC, Intel Xeon)."]}